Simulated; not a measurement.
{"material": "amorphous Al₉₄Si₆ oxynitride with 28% N", "family": "amorphous high-κ oxides", "design": {"base": "Al", "second": "Si", "second_percent": 6, "third": null, "third_percent": 0, "fourth": null, "fourth_percent": 0, "nitrogen": 28}, "nominal_atomic_percent": {"Al": 40.13, "N": 16.04, "O": 41.26, "Si": 2.56}, "method": "The learned potential PET-MAD-S 1.6 cooled 6 melts of about 100 atoms (starting temperature 3600 to 3900 K) at 79 to 85 K/ps, with its pressure corrected to DFT's, to 45% of their starting temperature, and then to 300 K in a few ps. r²SCAN+rVV10 then relaxed each glass's atoms and volume at 0 K. Springs kept the hot anions from pairing. So fast a quench leaves more disorder than a real glass has, and the composition may really crystallise or unmix. VASP then calculated the cells in r²SCAN+rVV10 at one k-point, without spin. A cell counts as relaxed if no force is over 0.15 eV/Å. A learned potential proposes how the ions follow a strain or a field, and directions in which it slides are pinned. That can leave one cell's modulus a fifth too high. The moduli are Voigt's averages, an upper bound. Neighbours are counted within 1.32 times the cation's usual distance to its three nearest anions, and their means are over the cations. The mean bond length averages each kind of bond's median. The formation energy is from the elements' crystals and molecules, whose runs had their own cutoff and k-meshes, with no correction. The electrons' responses are plain r²SCAN's. The spectrum is of independent electrons on a finer mesh, with the empty bands raised by HSE06's shift. Tauc's line is fitted where α is 30,000 to 200,000 per cm, and no gap is given where it ends well below the cells' lowest transitions. The index is at 633 nm, from ε∞ in a finite field, with that spectrum's dispersion.", "check_against_measurements": {"summary": "Against measurements on dense films and bulk glasses of oxides and oxynitrides, this method's mean error, and its root-mean-square error in a change, were: density 1% low and 5% (45 cases); Young's modulus 18% low and 21% (29 cases); index 1% high and 3% (34 cases); dielectric constant κ 3% low and 37% (76 cases); Tauc gap 13% low and 23% (31 cases, and 1 with no value). Over amorphous materials of all sorts, they were 1% high and 2% for 50 bond lengths, and 1% high and 13% for 53 coordination numbers. No formation energy or thermal conductivity was compared.", "properties": {"density": {"bar": "met", "least_change_taken_as_resolved": "12%"}, "Young's modulus": {"bar": "missed, with an error in a change of 21% (23% among films), against a bar of 11% and 64% for predicting no change", "least_change_taken_as_resolved": "26%"}, "refractive index": {"bar": "missed, with an error in a change of 4.1% among films, against a bar of 3.5% and 19% for predicting no change", "least_change_taken_as_resolved": "7%"}, "dielectric constant κ": {"bar": "missed, with an error in a change of 37% (45% among films), against a bar of 15% and 90% for predicting no change", "least_change_taken_as_resolved": "57%"}, "Tauc gap": {"bar": "missed, with an error in a change of 23%, against a bar of 9% and 39% for predicting no change", "least_change_taken_as_resolved": "26%"}, "mean bond length": {"bar": "missed, with an error in a change of 2.7% among films, against a bar of 2% and 22% for predicting no change", "least_change_taken_as_resolved": "4%"}, "mean coordination number": {"bar": "missed, with an error in a change of 13% (15% among films), against a bar of 10% and 69% for predicting no change", "least_change_taken_as_resolved": "17%"}}}, "density_g_per_cm3": {"mean": 3.083, "standard_error": 0.022, "cells": 6}, "youngs_modulus_gpa": {"mean": 180.025, "standard_error": 4.248, "cells": 6}, "refractive_index": {"mean": 1.787, "standard_error": 0.004, "cells": 4}, "static_dielectric_constant": {"mean": 8.506, "standard_error": 0.418, "cells": 4}, "tauc_gap_ev": {"mean": 4.742, "standard_error": 0.13, "cells": 4}, "mean_coordination": {"mean": 4.329, "standard_error": 0.021, "cells": 6}, "mean_bond_length_angstrom": {"mean": 1.826, "standard_error": 0.002, "cells": 6}, "formation_energy_ev_per_atom": {"mean": -2.621, "standard_error": 0.008, "cells": 6}, "reuss_lower_bound_on_youngs_modulus_gpa": 170.763, "neighbours": {"Al": {"N": {"number": 1.417, "median_distance_angstrom": 1.878}, "O": {"number": 2.929, "median_distance_angstrom": 1.813}}, "N": {"Al": {"number": 3.542, "median_distance_angstrom": 1.878}, "Si": {"number": 0.271, "median_distance_angstrom": 1.722}}, "O": {"Al": {"number": 2.858, "median_distance_angstrom": 1.813}, "Si": {"number": 0.142, "median_distance_angstrom": 1.666}}, "Si": {"N": {"number": 1.733, "median_distance_angstrom": 1.722}, "O": {"number": 2.333, "median_distance_angstrom": 1.666}}}, "spectrum": {"note": "Near and below the gap it includes the defect states that so fast a quench leaves.", "photon_energy_ev": [3.7, 4.2, 4.7, 5.2, 5.7, 6.2, 6.7, 7.2, 7.7], "epsilon_2": [0.0, 0.02, 0.04, 0.104, 0.236, 0.435, 0.684, 0.988, 1.337]}, "notes_on_the_results": {"remarks": ["HSE06's highest filled and lowest empty levels at Γ, which may be a defect's, lie 4.16, 4.23, 4.21, 4.06 eV apart in the cells. It puts the six levels on each side of the gap 0.93 eV further apart, on average, than r²SCAN does.", "Tauc's line is fitted to the cells' mean r²SCAN spectrum of independent electrons, raised by that much, where α is 30,000 to 200,000 cm⁻¹. α first reaches 10,000 cm⁻¹ at 5.05 eV and 100,000 cm⁻¹ at 6.60 eV.", "The cells' own indices are 1.789, 1.795, 1.788, 1.776, and those cells' mean density is 3.087 g/cm³."]}, "run_times": ["melt and quench on the learned potential PET-MAD-S 1.6 (with VASP's single points, to correct its pressure), 6 runs (98 to 101 atoms): 5,000 to 6,673 s each on 4 vCPUs (AMD EPYC).", "r²SCAN+rVV10 relaxation in VASP, 6 runs (98 to 101 atoms): 192 to 370 s each on 16 vCPUs (AMD EPYC, Intel Xeon).", "r²SCAN response to a field in VASP, 4 runs (98 to 101 atoms): 537 to 838 s each on 16 vCPUs (AMD EPYC, Intel Xeon).", "r²SCAN+rVV10 force constants in VASP, 4 runs (98 to 101 atoms): 390 to 562 s each on 16 vCPUs (AMD EPYC, Intel Xeon).", "r²SCAN+rVV10 elastic constants in VASP, 6 runs (98 to 101 atoms): 488 to 816 s each on 16 vCPUs (AMD EPYC, Intel Xeon).", "HSE06 levels in VASP, 4 runs (98 to 101 atoms): 85 to 150 s each on 16 vCPUs (AMD EPYC, Intel Xeon).", "r²SCAN optical spectrum in VASP, 4 runs (98 to 101 atoms): 331 to 455 s each on 16 vCPUs (AMD EPYC, Intel Xeon)."]}